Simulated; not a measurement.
{"formula": "EuPt2As2", "space_group": "P4/nmm", "property": "relaxed structure and formation energy", "method": {"name": "r²SCAN", "program": "our DFT code", "known_error": "On compounds other than oxides and halides in our tests, it missed measured formation enthalpies by 0.06 eV per atom and volumes by 1.6% on average. Its competing phases and elements may have used any of our builds. Put on one zero, their energies agreed within 0.13 meV per atom in nine of ten, but about one magnetic run in fifty ended in another state."}, "notes": ["A learned potential took the relaxation's first steps, and DFT finished it. No distortion of lower symmetry was looked for, except any that an order of spins or orbitals brings, so the crystal may be unstable against one.", "The values with spin–orbit coupling rest on a further run, with no atom moved and the spins started along c. All the others leave it out. In our tests on six compounds, our DFT code and VASP differed by 0.01 eV per atom on average in the coupling's effect on the formation energy.", "The hull is built from a list of measured and predicted phases of these elements, in the same method. Most of those were relaxed by a learned potential and then loosely by DFT, which in a few left the potential's cell as it was.", "In our tests the cohesive energies of 22 transition metals missed by 0.4 eV per atom on average, and a compound carries its elements' errors in proportion.", "The states at the Fermi level are averaged over about 0.1 eV.", "A label such as Pt1 counts that element's sites, in the structure's order.", "r²SCAN puts Eu's filled 4f levels too high, which narrows the gap of a compound of divalent Eu or closes it, and its volume can be 5% too small.", "r²SCAN can choose the wrong magnetic order in a metal."], "structure": {"origin_choice": 2, "cell": {"a": 4.464, "c": 9.817}, "sites": [["Eu", "2c", 0.25, 0.25, 0.2513], ["Pt", "2a", 0.75, 0.25, 0], ["Pt", "2c", 0.25, 0.25, 0.6186], ["As", "2b", 0.75, 0.25, 0.5], ["As", "2c", 0.25, 0.25, 0.8696]], "relaxed_in": "r²SCAN", "before_relaxation": {"source": "a calculated one from the Materials Project", "space_group": "P4/nmm", "origin_choice": 2, "cell": {"a": 4.505, "c": 9.996}, "sites": [["Eu", "2c", 0.25, 0.25, 0.2523], ["Pt", "2a", 0.75, 0.25, 0], ["Pt", "2c", 0.25, 0.25, 0.6192], ["As", "2b", 0.75, 0.25, 0.5], ["As", "2c", 0.25, 0.25, 0.8685]]}}, "values": {"formation_energy_eV_per_atom": -0.881, "energy_above_hull_meV_per_atom": 70, "cohesive_energy_eV_per_atom": 4.74, "band_gap_eV": 0.0, "states_at_fermi_level_per_eV_per_atom": 0.73, "unenhanced_sommerfeld_coefficient_mJ_per_K2_per_mol_of_atoms": 1.72, "density_g_per_cm3": 11.75, "volume_Å3_per_atom": 19.56, "magnetic_order": "antiferromagnetic", "kind_of_order_is_decided_in_this_method": true, "net_moment_μB_per_formula_unit": 0.0, "formation_energy_with_spin_orbit_eV_per_atom": -0.864, "band_gap_with_spin_orbit_eV": 0.0, "states_at_fermi_level_with_spin_orbit_per_eV_per_atom": 0.84, "dimensions_of_bonding": 3, "is_polar": false, "nearest_neighbours_Å": {"Pt–As": 2.46, "Eu–As": 3.31}, "neighbours": {"Eu": "8 As (4 at 3.31 and 4 at 3.37 Å) and 9 Pt (4 at 3.33, 4 at 3.40 and 1 at 3.61 Å) [1 more As at 3.75 Å]", "Pt1": "4 As at 2.57 Å, 4 Pt at 3.16 Å and 4 Eu at 3.33 Å [PtAs₄ tetrahedron, angles 104 to 120°]", "Pt2": "5 As (1 at 2.46 and 4 at 2.52 Å) and 5 Eu (4 at 3.40 and 1 at 3.61 Å) [distorted PtAs₅ square pyramid]", "As1": "4 Pt at 2.52 Å and 4 Eu at 3.31 Å", "As2": "5 Pt (1 at 2.46 and 4 at 2.57 Å) and 4 Eu at 3.37 Å"}, "lowest_mixture_of_other_formulas": [{"formula": "EuPtAs", "space_group": "I4_1md", "share_of_atoms": 0.508, "formation_energy_eV_per_atom": -1.24, "structure_is_from": "the Materials Project"}, {"formula": "PtAs2", "space_group": "Pa-3", "share_of_atoms": 0.323, "formation_energy_eV_per_atom": -0.592, "structure_is_from": "the Materials Project"}, {"formula": "Eu2Pt8As", "space_group": "Amm2", "share_of_atoms": 0.169, "formation_energy_eV_per_atom": -0.774, "structure_is_by_analogy": true}], "energy_above_that_mixture_meV_per_atom": 70}, "notes_on_the_results": {"notes": ["Through its 8 As, Eu shares faces with 4 Eu and 5 Pt, edges with 4 Eu and 4 Pt, and corners with 4 Eu and 12 Pt. Through its 4 As, Pt1 shares edges with 4 Eu and 4 Pt, and corners with 8 Eu and 8 Pt (Pt–As–Pt 120°). Through its 5 As, Pt2 shares faces with 5 Eu, edges with 4 Pt, and corners with 4 Eu and 8 Pt (Pt–As–Pt 120 to 125°).", "The formation energy is relative to distorted bcc Eu (antiferromagnetic in r²SCAN), fcc Pt and black As (not its usual form).", "Learned potentials relaxed some other structures of this formula and put them higher, and DFT didn't calculate them. The nearest is in space group I4/mmm, and is estimated to lie about 100 meV per atom higher.", "The relaxed crystal is itself among the listed phases, one from the Materials Project, and the Materials Project or the COD lists a sample in its space group."]}, "run_times": {"relaxation_and_ground_state": ["Our DFT code, r²SCAN single point, 3 runs (10 atoms, spin-polarised): from 14 s (75 k-points) to 33 s (256 k-points, light settings) on 4 vCPUs (AMD EPYC), summing to 73 s.", "Our DFT code, r²SCAN single point, 7 runs (spin-polarised): from 15 s (10 atoms, 486 k-points) to 49 s (20 atoms, 256 k-points) on 16 vCPUs (AMD EPYC), summing to 2.8 min.", "Our DFT code, r²SCAN relaxation (10 atoms, 196 k-points, spin-polarised, 5 steps): 18 s on 16 vCPUs (AMD EPYC).", "Our DFT code, r²SCAN single point with band energies (20 atoms, 256 k-points, bands at 123 k-points, spin-polarised): 2.3 min on 16 vCPUs (AMD EPYC).", "Our DFT code, r²SCAN single point with density of states (20 atoms, 75 k-points, 600-point k-mesh for the density of states, spin-polarised): 53 s on 16 vCPUs (AMD EPYC).", "Our DFT code, r²SCAN+SOC single point with density of states (20 atoms, 75 k-points, 600-point k-mesh for the density of states): 20 min on 16 vCPUs (AMD EPYC).", "Together these used 7.1 vCPU-hours."]}}